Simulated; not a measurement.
{"formula": "V5Mn", "space_group": "Cmmm", "property": "relaxed structure and formation energy", "method": {"name": "r²SCAN", "program": "dft", "known_error": "On magnetic metals in our tests, it missed measured formation enthalpies by 0.08 eV per atom and volumes by 2% on average. Its competing phases and elements may have used any of our builds. Put on one zero, their energies agreed within 0.13 meV per atom in nine of ten, but about one magnetic run in fifty ended in another state."}, "notes": ["A learned potential took the relaxation's first steps, and DFT finished it. No distortion of lower symmetry was looked for, except any that an order of spins or orbitals brings, so the crystal may be unstable against one.", "The hull is built from a list of measured and predicted phases of these elements, in the same method. Most of those were relaxed by a learned potential and then loosely by DFT, which in a few left the potential's cell as it was.", "In our tests the cohesive energies of 22 transition metals missed by 0.4 eV per atom on average, and a compound carries its elements' errors in proportion.", "The states at the Fermi level are averaged over about 0.1 eV.", "A label such as V1 counts that element's sites, in the structure's order.", "The formation energy is relative to bcc V and antiferromagnetic δ-Mn (lower in r²SCAN than its usual form).", "r²SCAN can give a metal moments that are too large, or that the real one lacks, and can choose the wrong order."], "structure": {"cell": {"a": 4.211, "b": 12.559, "c": 2.96}, "sites": [["V", "2a", 0, 0, 0], ["V", "4i", 0, 0.3341, 0], ["V", "4j", 0, 0.169, 0.5], ["Mn", "2c", 0.5, 0, 0.5]], "relaxed_in": "r²SCAN", "before_relaxation": {"source": "a calculated one from the Alexandria database", "space_group": "Cmmm", "cell": {"a": 4.166, "b": 12.574, "c": 2.948}, "sites": [["V", "2a", 0, 0, 0], ["V", "4i", 0, 0.3392, 0], ["V", "4j", 0, 0.1673, 0.5], ["Mn", "2c", 0.5, 0, 0.5]]}}, "values": {"formation_energy_eV_per_atom": -0.061, "energy_above_hull_meV_per_atom": 14, "cohesive_energy_eV_per_atom": 4.49, "band_gap_eV": 0.0, "states_at_fermi_level_per_eV_per_atom": 1.03, "unenhanced_sommerfeld_coefficient_mJ_per_K2_per_mol_of_atoms": 2.43, "density_g_per_cm3": 6.57, "volume_Å3_per_atom": 13.05, "magnetic_order": "antiferromagnetic", "kind_of_order_is_decided_in_this_method": true, "net_moment_μB_per_formula_unit": 0.0, "dimensions_of_bonding": 3, "is_polar": false, "nearest_neighbours_Å": {"V–V": 2.55, "V–Mn": 2.56}, "neighbours": {"V1": "4 Mn at 2.57 Å and 10 V (4 at 2.59 and 6 at 2.96 Å)", "V2": "12 V (6 at 2.55 to 2.57 and 6 at 2.96 to 2.98 Å) and 2 Mn at 2.56 Å", "V3": "12 V (8 at 2.55 to 2.59 and 4 at 2.93 to 2.96 Å) and 2 Mn at 2.99 Å", "Mn": "12 V (4 at 2.56, 4 at 2.57 and 4 at 2.99 Å) and 2 Mn at 2.96 Å"}, "lowest_mixture_of_other_formulas": [{"formula": "V", "share_of_atoms": 0.667}, {"formula": "VMn", "space_group": "Pm-3m", "share_of_atoms": 0.333, "formation_energy_eV_per_atom": -0.224, "structure_is_from": "the Materials Project"}], "energy_above_that_mixture_meV_per_atom": 14}, "notes_on_the_results": {"notes": ["Another structure of this formula, one from Alexandria in space group C2/m, lies 1 meV per atom above the crystal, which counts as a tie, and its volume is about 2% smaller."]}, "run_times": {"relaxation_and_ground_state": ["The learned potential PET-OMat, first guess at the structure, which DFT may not use (6 atoms): 10 s on 4 vCPUs (Intel Xeon).", "r²SCAN single point, 3 runs (6 atoms, spin-polarised): from 26 s (120 k-points) to 4.9 min (756 k-points, light settings) on 4 vCPUs (AMD EPYC), summing to 8.9 min.", "r²SCAN relaxation, 6 runs (spin-polarised): from 14 s (6 atoms, 432 k-points, 9 steps) to 22 s (12 atoms, 528 k-points, 5 steps) on 16 vCPUs (AMD EPYC), summing to 1.8 min.", "r²SCAN single point, 29 runs (6 atoms): from 8 s (560 k-points, spin-polarised, light settings) to 31 s (1,056 k-points, spin-polarised) on 4 vCPUs (AMD EPYC), summing to 9.6 min.", "r²SCAN single point, 21 runs (12 atoms, spin-polarised): from 8 s (280 k-points, light settings) to 22 s (378 k-points, light settings) on 16 vCPUs (AMD EPYC), summing to 5.0 min.", "r²SCAN single point with band energies (12 atoms, 528 k-points, bands at 267 k-points, spin-polarised): 25 s on 16 vCPUs (AMD EPYC).", "Together these used 3.2 vCPU-hours."]}}